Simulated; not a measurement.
{"formula": "BeO", "space_group": "P6_3mc", "property": "a dopant's or impurity's charge states, levels and formation energy", "of": {"defect": "Cr on Be's site"}, "series": ["Guests on Be's site in BeO (P6_3mc)", "Cr on Be's site in different crystals"], "results": {"r²SCAN": {"method": {"name": "r²SCAN supercell at one k-point, searched from several starting structures in PBEsol, corrected for its size, and set against HSE06's band edges", "program": "VASP 6.6.1 for the supercells and the alignment of the band edges, and our DFT code for the host's permittivities, gap in HSE06 and competing phases, with our own scripts for the search, the relaxations and the size correction", "known_error": "As it's run here, against 45 measured levels of 3d metals on a site (19 in Si or Ge), this method was 0.21 eV off on average, or 17% of the gap (101% at worst), and mostly too high, where guessing mid-gap is 24% off. Any that it didn't find in the gap (8) count as at its edge. That missed our pass mark, since it often mistook the change from one guest to another. As it's run here, 30 levels of 3d metals were 0.19 eV from measured ones on average, or 22% of their mean depth, and mostly too high. Any that it didn't find in the gap (1) count as at its edge. The tests of the method as it's run here weren't blind: the calculation, and our rules for which values count, were refined after results on those cases had been seen, though nothing was fitted to them. With earlier builds and no larger supercell, a blind test passed our mark on 28 levels of Ti to Cu, nearly all in tetrahedral semiconductors, whose depths were 0.18 eV from measured ones on average (21% of the mean depth), though both in gaps of over 3.5 eV were 0.8 eV too high. Formation energies were checked only for 8 interstitial 3d metals in Si, and were 0.43 eV (16%) from measured ones on average, and mostly too low.", "formation_energies": "They are VASP's, and aren't shifted to our DFT code's, since no repeat in that code gave one. Only one of the host's elements is set by our DFT code's formation energy of the host. VASP's PAW files here are lighter, and on 247 binary compounds such files' formation energies differed from our DFT code's by 2% on average, but by up to 0.6 eV an ion in oxides."}, "values": {"stable_charges": null, "transition_levels": null, "formation_energy_with_fermi_level_at_valence_band_top_eV": null, "formation_energy_with_fermi_level_in_mid_gap_eV": null}}, "HSE06": {"method": {"name": "HSE06 supercell at one k-point, with the atoms relaxed from where r²SCAN left them after a search in PBEsol, and also from where the other hybrid did, and corrected for its size", "program": "Our DFT code, after the semilocal runs in VASP 6.6.1, with our own scripts for the search, the relaxations and the size correction", "known_error": "As it's run here, against 45 measured levels of 3d metals on a site (19 in Si or Ge), this method was 0.18 eV off on average, or 16% of the gap (101% at worst), where guessing mid-gap is 24% off. Any that it didn't find in the gap (7) count as at its edge. That missed our pass mark, since it often mistook the change from one guest to another. As it's run here, 30 levels of 3d metals were 0.18 eV from measured ones on average, or 21% of their mean depth. Any that it didn't find in the gap (5) count as at its edge. The tests of the method as it's run here weren't blind: the calculation, and our rules for which values count, were refined after results on those cases had been seen, though nothing was fitted to them."}, "values": {"stable_charges": null, "transition_levels": null}}, "DD-RSH-CAM": {"method": {"name": "DD-RSH-CAM supercell at one k-point, with the atoms relaxed from where r²SCAN left them after a search in PBEsol, and corrected for its size", "program": "Our DFT code, after the semilocal runs in VASP 6.6.1, with our own scripts for the search, the relaxations and the size correction", "known_error": "As it's run here, against 42 measured levels of 3d metals on a site (19 in Si or Ge), this method was 0.23 eV off on average, or 19% of the gap (89% at worst), where guessing mid-gap is 24% off. Any that it didn't find in the gap (7) count as at its edge. That missed our pass mark, since it often mistook the change from one guest to another. It gave no value for 3 more. As it's run here, 27 levels of 3d metals were 0.44 eV from measured ones on average, or 51% of their mean depth. We count that as a miss. Any that it didn't find in the gap (7) count as at its edge. It gave no value for 3 more, which may be the harder ones. The tests of the method as it's run here weren't blind: the calculation, and our rules for which values count, were refined after results on those cases had been seen, though nothing was fitted to them."}, "values": {"stable_charges": null, "transition_levels": null}}}, "explaining_quantities": {"about": "These are for the first supercell, and the charges that came out stable, except those whose energy is only an estimate. Each functional relaxes from the last one's structure, and stops once it's predicted to gain under 8 meV more (16 in r²SCAN, after its first step), so distances may be a few hundredths of an Å off its own minimum, or still the last one's. One k-point can split bonds that should be equal, by as much as 6% for a soft centre in a narrow gap, and so a splitting of that size doesn't show a real distortion. A guest's move off its site may be false too. Orbitals are Kohn–Sham ones at the supercell's one k-point, which misses the band edges, and count from that functional's own valence-band top with no correction for the cell's charge, so they aren't transition levels. The nearest atoms needn't all be bonded.", "host_band_edges_on_r²SCAN's_structure_with_the_mean_potentials_aligned": {"r²SCAN": {"valence_band_top_eV": 0.0, "conduction_band_bottom_eV": 8.57}, "HSE06": {"valence_band_top_eV": -0.89, "conduction_band_bottom_eV": 8.67}}, "r²SCAN": {"moments_and_shares": "within VASP's atomic spheres", "nearest_atoms_of_the_replaced_atom_Å": {"O": [1.64, 1.64, 1.64, 1.65]}, "by_charge": {"+2": {"is_settled": false, "nearest_atoms_Å": {"O": [1.75, 1.75, 1.76, 1.84]}, "guest_off_its_site_Å": 0.21, "largest_move_of_a_host_atom_Å": 0.18, "the_cell's_moment_μB": 2, "moment_on_the_guest_μB": 1.81, "highest_filled_orbital": {"eV": 0.14, "percent_on_the_guest": 62}, "lowest_empty_orbital": {"eV": 2.65, "percent_on_the_guest": 70}}, "+1": {"is_settled": false, "nearest_atoms_Å": {"O": [1.83, 1.85, 1.85, 1.91, 2.27]}, "guest_off_its_site_Å": 0.25, "largest_move_of_a_host_atom_Å": 0.3, "the_cell's_moment_μB": 3, "moment_on_the_guest_μB": 2.54, "highest_filled_orbital": {"eV": 2.33, "percent_on_the_guest": 71}, "lowest_empty_orbital": {"eV": 3.8, "percent_on_the_guest": 77}}, "0": {"is_settled": false, "nearest_atoms_Å": {"O": [1.94, 1.95, 1.95, 1.95, 2.37]}, "guest_off_its_site_Å": 0.17, "largest_move_of_a_host_atom_Å": 0.36, "the_cell's_moment_μB": 4, "moment_on_the_guest_μB": 3.24, "highest_filled_orbital": {"eV": 4.01, "percent_on_the_guest": 82}, "lowest_empty_orbital": {"eV": 5.38, "percent_on_the_guest": 82}}, "-1": {"is_settled": false, "nearest_atoms_Å": {"O": [1.96, 2.02, 2.02, 2.02]}, "guest_off_its_site_Å": 0.07, "largest_move_of_a_host_atom_Å": 0.38, "the_cell's_moment_μB": 5, "moment_on_the_guest_μB": 3.73, "highest_filled_orbital": {"eV": 5.64, "percent_on_the_guest": 84}, "lowest_empty_orbital": {"eV": 8.68}}, "-2": {"is_settled": false, "nearest_atoms_Å": {"O": [1.95, 2.0, 2.02, 2.04], "Be": [2.25, 2.3]}, "guest_off_its_site_Å": 0.14, "largest_move_of_a_host_atom_Å": 0.43, "the_cell's_moment_μB": 4, "moment_on_the_guest_μB": 3.28, "highest_filled_orbital": {"eV": 6.05, "percent_on_the_guest": 31}, "lowest_empty_orbital": {"eV": 8.66, "percent_on_the_guest": 29}}}}, "HSE06": {"moments_and_shares": "Hirshfeld's and Voronoi's, in our DFT code", "nearest_atoms_of_the_replaced_atom_Å": {"O": [1.64, 1.64, 1.64, 1.65]}, "by_charge": {"+2": {"is_settled": false, "nearest_atoms_Å": {"O": [1.74, 1.75, 1.75, 1.82]}, "guest_off_its_site_Å": 0.2, "largest_move_of_a_host_atom_Å": 0.18, "the_cell's_moment_μB": 2, "moment_on_the_guest_μB": 1.83, "highest_filled_orbital": {"eV": -0.29, "percent_on_the_guest": 5}, "lowest_empty_orbital": {"eV": 4.03, "percent_on_the_guest": 63}}, "+1": {"is_settled": false, "nearest_atoms_Å": {"O": [1.83, 1.84, 1.85, 1.91, 2.25]}, "guest_off_its_site_Å": 0.26, "largest_move_of_a_host_atom_Å": 0.3, "the_cell's_moment_μB": 3, "moment_on_the_guest_μB": 2.64, "highest_filled_orbital": {"eV": 1.69, "percent_on_the_guest": 58}, "lowest_empty_orbital": {"eV": 5.2, "percent_on_the_guest": 69}}, "0": {"is_settled": false, "nearest_atoms_Å": {"O": [1.94, 1.94, 1.94, 1.94, 2.38]}, "guest_off_its_site_Å": 0.17, "largest_move_of_a_host_atom_Å": 0.35, "the_cell's_moment_μB": 4, "moment_on_the_guest_μB": 3.42, "highest_filled_orbital": {"eV": 3.6, "percent_on_the_guest": 71}, "lowest_empty_orbital": {"eV": 7.25, "percent_on_the_guest": 73}}, "-1": {"is_settled": false, "nearest_atoms_Å": {"O": [1.98, 2.01, 2.01, 2.01]}, "largest_move_of_a_host_atom_Å": 0.39, "the_cell's_moment_μB": 5, "moment_on_the_guest_μB": 4.06, "highest_filled_orbital": {"eV": 5.55, "percent_on_the_guest": 74}, "lowest_empty_orbital": {"eV": 9.75, "percent_on_the_guest": 11}}, "-2": {"is_settled": false, "nearest_atoms_Å": {"O": [1.97, 1.99, 2.01, 2.04], "Be": [2.24, 2.28]}, "guest_off_its_site_Å": 0.12, "largest_move_of_a_host_atom_Å": 0.44, "the_cell's_moment_μB": 4, "moment_on_the_guest_μB": 3.53, "highest_filled_orbital": {"eV": 6.36, "percent_on_the_guest": 24}, "lowest_empty_orbital": {"eV": 9.75, "percent_on_the_guest": 20}}}}, "DD-RSH-CAM": {"moments_and_shares": "Hirshfeld's and Voronoi's, in our DFT code", "nearest_atoms_of_the_replaced_atom_Å": {"O": [1.64, 1.64, 1.64, 1.65]}, "by_charge": {"+4": {"is_settled": false, "nearest_atoms_Å": {"O": [1.64, 1.67, 1.68, 1.69]}, "guest_off_its_site_Å": 0.09, "largest_move_of_a_host_atom_Å": 0.39, "the_cell's_moment_μB": 2, "moment_on_the_guest_μB": 1.04, "highest_filled_orbital": {"eV": -0.33, "percent_on_the_guest": 0}, "lowest_empty_orbital": {"eV": 4.46, "percent_on_the_guest": 66}}, "+2": {"is_settled": false, "nearest_atoms_Å": {"O": [1.74, 1.74, 1.74, 1.81]}, "guest_off_its_site_Å": 0.18, "largest_move_of_a_host_atom_Å": 0.19, "the_cell's_moment_μB": 2, "moment_on_the_guest_μB": 1.9, "highest_filled_orbital": {"eV": -0.35, "percent_on_the_guest": 0}, "lowest_empty_orbital": {"eV": 6.51, "percent_on_the_guest": 64}}, "+1": {"is_settled": false, "nearest_atoms_Å": {"O": [1.83, 1.84, 1.85, 1.91, 2.2]}, "guest_off_its_site_Å": 0.27, "largest_move_of_a_host_atom_Å": 0.3, "the_cell's_moment_μB": 3, "moment_on_the_guest_μB": 2.69, "highest_filled_orbital": {"eV": 0.74, "percent_on_the_guest": 41}, "lowest_empty_orbital": {"eV": 8.11, "percent_on_the_guest": 70}}, "0": {"is_settled": false, "nearest_atoms_Å": {"O": [1.94, 1.95, 1.95, 1.95, 2.39]}, "guest_off_its_site_Å": 0.16, "largest_move_of_a_host_atom_Å": 0.35, "the_cell's_moment_μB": 4, "moment_on_the_guest_μB": 3.51, "highest_filled_orbital": {"eV": 3.0, "percent_on_the_guest": 67}, "lowest_empty_orbital": {"eV": 10.58, "percent_on_the_guest": 68}}, "-1": {"is_settled": false, "nearest_atoms_Å": {"O": [2.0, 2.02, 2.02, 2.02]}, "guest_off_its_site_Å": 0.05, "largest_move_of_a_host_atom_Å": 0.39, "the_cell's_moment_μB": 5, "moment_on_the_guest_μB": 4.18, "highest_filled_orbital": {"eV": 5.51, "percent_on_the_guest": 76}, "lowest_empty_orbital": {"eV": 11.95, "percent_on_the_guest": 10}}, "-2": {"is_settled": false, "nearest_atoms_Å": {"O": [1.97, 2.01, 2.02, 2.03], "Be": [2.24, 2.27]}, "guest_off_its_site_Å": 0.11, "largest_move_of_a_host_atom_Å": 0.46, "the_cell's_moment_μB": 4, "moment_on_the_guest_μB": 3.71, "highest_filled_orbital": {"eV": 7.02, "percent_on_the_guest": 18}, "lowest_empty_orbital": {"eV": 11.96, "percent_on_the_guest": 16}}, "-4": {"is_settled": false, "nearest_atoms_Å": {"O": [1.95, 1.98, 2.3, 2.42], "Be": [2.26, 2.26, 2.26, 2.31]}, "guest_off_its_site_Å": 0.09, "largest_move_of_a_host_atom_Å": 0.7, "the_cell's_moment_μB": 4, "moment_on_the_guest_μB": 3.57, "highest_filled_orbital": {"eV": 7.25, "percent_on_the_guest": 24}, "lowest_empty_orbital": {"eV": 12.06, "percent_on_the_guest": 18}}}}}, "structure": {"host": {"relaxed_in": "r²SCAN", "relaxed_by": "our DFT code", "cell": {"a": 2.691, "c": 4.371}, "sites": [["Be", "2b", "1/3", "2/3", 0], ["O", "2b", "1/3", "2/3", 0.3777]], "starting_structure": "a measured one from the Crystallography Open Database"}, "defect_in_r²SCAN": {"supercell_vectors_Å": [[6.727, 6.991, 0.0], [-2.691, 9.321, 0.0], [4.036, 2.33, 8.741]], "the_16_nearest_atoms_from_the_guest_by_charge_Å": {"+2, not settled": [["O", 1.49, -0.86, -0.36], ["O", -1.49, -0.86, -0.36], ["O", 0.01, 1.72, -0.36], ["O", 0.0, 0.0, 1.84], ["O", 0.0, 0.0, -2.33], ["Be", -1.42, -0.82, -2.08], ["Be", 0.0, 1.64, -2.08], ["Be", 1.42, -0.82, -2.08], ["Be", -2.81, 0.03, 0.25], ["Be", -1.42, 2.42, 0.25], ["Be", -1.38, -2.45, 0.25], ["Be", 1.38, -2.45, 0.25], ["Be", 1.44, 2.42, 0.25], ["Be", 2.81, 0.03, 0.25], ["Be", -1.4, -0.8, 2.42], ["Be", 1.4, -0.81, 2.42]], "+1, not settled": [["O", -0.01, 1.81, -0.33], ["O", 1.62, -0.82, -0.35], ["O", -1.63, -0.82, -0.34], ["O", -0.01, 0.05, 1.91], ["O", -0.01, 0.04, -2.27], ["Be", 1.46, -0.77, -2.0], ["Be", -1.47, -0.77, -2.0], ["Be", 0.0, 1.71, -1.98], ["Be", 1.41, -2.34, 0.26], ["Be", -1.43, -2.34, 0.26], ["Be", 2.81, 0.07, 0.27], ["Be", 1.39, 2.45, 0.26], ["Be", -2.81, 0.08, 0.26], ["Be", -1.39, 2.46, 0.26], ["Be", 1.37, -0.73, 2.44], ["Be", -1.39, -0.73, 2.44]], "0, not settled": [["O", 0.0, 0.0, 1.94], ["O", -1.65, -0.95, -0.43], ["O", 1.65, -0.95, -0.44], ["O", 0.0, 1.91, -0.44], ["O", 0.0, 0.0, -2.37], ["Be", -1.44, -0.83, -2.03], ["Be", 1.44, -0.83, -2.03], ["Be", 0.0, 1.67, -2.03], ["Be", 1.39, -2.39, 0.17], ["Be", 1.37, 2.4, 0.18], ["Be", -2.77, 0.0, 0.17], ["Be", 2.77, -0.02, 0.18], ["Be", -1.41, -2.39, 0.18], ["Be", -1.37, 2.42, 0.18], ["Be", 1.36, -0.78, 2.38], ["Be", -1.36, -0.78, 2.38]], "-1, not settled": [["O", -0.01, 0.01, 1.96], ["O", 1.62, -0.94, -0.74], ["O", -1.64, -0.93, -0.73], ["O", -0.01, 1.88, -0.73], ["Be", 1.34, -0.78, 2.19], ["Be", -0.01, 1.57, 2.19], ["Be", -1.37, -0.78, 2.19], ["Be", 1.36, -2.34, -0.08], ["Be", 2.71, -0.02, -0.08], ["Be", 1.34, 2.36, -0.08], ["Be", -1.39, -2.34, -0.08], ["Be", -2.73, -0.01, -0.08], ["Be", -1.35, 2.38, -0.08], ["O", -0.01, 0.0, -2.77], ["Be", -1.4, -0.8, -2.27], ["Be", -0.01, 1.61, -2.28]], "-2, not settled": [["O", -0.11, -0.08, 1.94], ["O", -0.15, 1.82, -0.82], ["O", 1.51, -1.05, -0.81], ["O", -1.64, -0.96, -0.74], ["Be", 2.24, 0.11, 0.01], ["Be", 1.24, 1.93, -0.02], ["Be", -0.06, 1.5, 2.15], ["Be", 1.28, -0.83, 2.14], ["Be", -1.43, 2.32, -0.13], ["Be", -1.45, -0.85, 2.16], ["Be", 1.31, -2.42, -0.13], ["Be", -2.79, -0.07, -0.12], ["Be", -1.45, -2.39, -0.12], ["Be", -0.08, 1.55, -2.33], ["O", -0.07, -0.06, -2.82], ["Be", 1.32, -0.88, -2.33]]}}}, "notes": {"on all the methods": ["Charges from +4 to −4 were calculated, in a supercell of 104 atoms whose images lie 9.7 Å apart. There, at one mean-value k-point, away from Γ, VASP relaxed 56 defect structures with PBEsol, and then, with r²SCAN, the best at each charge that the defect held. A relaxation stops, often at its first step in the second functional, once it is predicted to gain under 4 meV more in the first or 8 meV in the second (16 after its first step), and that gain is counted. One that runs out of steps may have up to 50 meV left. The size correction (after Kumagai and Oba) uses a static permittivity of 6.7 to 7.5 by axis.", "Only the nearest neighbours are listed, so longer bonds may be left out.", "Every value leaves out spin–orbit coupling, which in r²SCAN hardly changes the host's gap.", "The host was relaxed with its symmetry kept. On a coarser k-mesh that both codes took, VASP's gap with the supercell's PAW files differs from our DFT code's in HSE06 by +0.000 eV (+0.0%), and in DD-RSH-CAM by −0.006 eV (−0.1%).", "DD-RSH-CAM's share of exact exchange comes from the electronic permittivity in r²SCAN, and wasn't made self-consistent. Fitted to the screening in the random-phase approximation on r²SCAN's bands, its inverse range is 1.55 Å⁻¹.", "The search can miss a lower structure. In the quickest 59 settled defects of a random sample, twelve further random starting structures at each charge that they held lowered the least energy at some Fermi level by over 0.1 eV in 8, in r²SCAN's first supercell, and by up to 1.3 eV (26% of that gap). This record's search had no such random structures.", "To scale any error here, 0.1 eV is 1% of this crystal's gap in HSE06. The tests and other runs of ours that the methods' notes cite mostly used earlier builds of the programs."], "on r²SCAN": ["The band edges are HSE06's, by our DFT code, 9.6 eV apart, with the top placed by VASP. Aligned by the mean electrostatic potential, HSE06's valence-band top lies 0.89 eV below r²SCAN's, and its conduction-band bottom 0.10 eV above r²SCAN's, whose gap is 8.57 eV with the supercell's settings. Unless it is said below, a deep level stays put while those edges move, so its depth changes by that edge's shift.", "The defect's levels aren't settled, since at a charge of +4 a run didn't finish or didn't settle.", "The study goes on without counting those runs of the defect, so none of the numbers below is settled.", "At a charge of +2, with two unpaired electrons and 96% of the atoms' spin on one Cr, it has 4 O at 1.75 to 1.84 Å, where Be had 4 O at 1.64 Å. At a charge of +1, with three unpaired electrons and 94% of the atoms' spin on one Cr, it has 4 O at 1.83 to 1.91 Å, where Be had 4 O at 1.64 Å. At a charge of 0, with four unpaired electrons and 95% of the atoms' spin on one Cr, it has 4 O at 1.95 Å, where Be had 4 O at 1.64 Å. At a charge of −1, with five unpaired electrons and 93% of the atoms' spin on one Cr, it has 4 O at 1.96 to 2.02 Å, where Be had 4 O at 1.64 Å. At a charge of −2, with four unpaired electrons and 90% of the atoms' spin on one Cr, it has 4 O at 1.95 to 2.04 Å and 2 Be at 2.25 to 2.30 Å, where Be had 4 O at 1.64 Å.", "Formation energy, not settled: 3.48 eV with the Fermi level in mid-gap (−3.46 eV at the valence-band top and 0.28 eV at the conduction-band bottom), under the conditions of growth that favour the defect most, with chemical potentials, counted from the elements at 0 K, of 0.00 eV for Cr and −1.84 eV for Be, in equilibrium with elemental Cr and solid BeCr₂O₄ from the Materials Project. Where the energy is below zero, the defect would form until it had moved the Fermi level.", "At a charge of +1 the defect can capture an electron from the conduction-band bottom, which frees 5.08 eV. Its luminescence isn't settled, since its levels aren't, so these numbers are only for information. The atoms then move, by 1.2 amu^½ Å in mass-weighted distance, and give 1.25 eV to phonons, so the emission peaks at 3.83 eV. Of that relaxation, 0.44 eV is the correction for the cell's size, mostly for the ions' polarisation beyond it. The motion and its forces are only those within the cell. By the forces that set off that motion, the phonons' mean energy is 108 meV, and so the Huang–Rhys factor is 12. That makes the band 0.87 eV wide at half its height in the cold, and 0.88 eV at 300 K. The two states' parabolas cross 2.9 eV up, which is the classical barrier to capture without light. Any error in HSE06's gap passes into these energies.", "At a charge of +4, +2 and −4 at least one starting structure didn't settle, or moved atoms too far out for this cell, and is left out. Where Cr has a partly filled d or f shell, its levels are less sure, since r²SCAN misplaces such a shell. At a charge of +4 a state with two unpaired electrons lay lowest in PBEsol, but had some of its charge in a band. So the one that was kept, with no unpaired electrons, may be an excited state, and that charge more stable than it seems. That near the conduction-band bottom, and at so high a charge, (−1/−2) may not lie in the gap at all, given the error of the correction for the cell's size.", "The chemical potentials rest on energies at 0 K in r²SCAN, by our DFT code, of the elements, the host and any competing phases, each relaxed within its symmetry and searched for lower magnetic states in small cells. Those phases were picked from lists of known and predicted crystals by earlier calculations and learned potentials' estimates, so one may have been missed. Unmeasured cells that seem to be only the host with a little of the guest weren't counted."], "on HSE06": ["The defect's levels aren't settled, since at a charge of +4 a run didn't finish or didn't settle. The study goes on without counting those runs of the defect, so none of the numbers below is settled.", "Our DFT code then relaxed the perfect cell and twelve of the defect's structures in HSE06, on the same lattice. The perfect cell's atoms hardly moved. The valence-band top and the gap of 9.56 eV are HSE06's by our DFT code for the crystal's own cell, whose atoms were relaxed likewise, but on a k-mesh and with its symmetry kept. That hardly changed the gap.", "At each structure's end our DFT code searched for a lower electronic state, with the net spin free. The atoms were held in that search, so it can miss a state that is lower only once they have moved. For the states that count it found none more than 0.03 eV lower.", "At a charge of +4 the defect was also relaxed from the structure and spin that it has in DD-RSH-CAM, which gave no clearly lower state that it holds tightly. At a charge of −4 the defect was also relaxed from the structure and spin that it has in DD-RSH-CAM, which gave no clearly lower state that it holds tightly.", "As the Fermi level rises through the gap, the defect's charge goes from +2 to +1, then 0, then −1, then −2. (+2/+1) lies 1.95 eV above the valence-band top and 7.61 eV below the conduction-band bottom. (+1/0) lies 4.06 eV above the valence-band top and 5.51 eV below the conduction-band bottom. (0/−1) lies 6.55 eV above the valence-band top and 3.01 eV below the conduction-band bottom. (−1/−2) lies 9.30 eV above the valence-band top and 0.26 eV below the conduction-band bottom.", "At a charge of +2, with two unpaired electrons and 91% of the atoms' spin on one Cr, it has 4 O at 1.74 to 1.82 Å, where Be had 4 O at 1.64 Å. At a charge of +1, with three unpaired electrons and 88% of the atoms' spin on one Cr, it has 4 O at 1.83 to 1.91 Å, where Be had 4 O at 1.64 Å, and lies 0.3 Å off the site. At a charge of 0, with four unpaired electrons and 86% of the atoms' spin on one Cr, it has 4 O at 1.94 Å, where Be had 4 O at 1.64 Å. At a charge of −1, with five unpaired electrons and 81% of the atoms' spin on one Cr, it has 4 O at 1.98 to 2.01 Å, where Be had 4 O at 1.64 Å. At a charge of −2, with four unpaired electrons and 83% of the atoms' spin on one Cr, it has 4 O at 1.97 to 2.04 Å and 2 Be at 2.24 to 2.28 Å, where Be had 4 O at 1.64 Å.", "The defect's own relaxation in HSE06 gained 0.09 eV at +4, 0.04 eV at +3, 0.01 eV at +2, 0.01 eV at +1, 0.01 eV at 0, 0.01 eV at −1, 0.01 eV at −2, 0.01 eV at −3 and 0.03 eV at −4.", "At a charge of +1 the defect can capture an electron from the conduction-band bottom, which frees 5.51 eV. Its luminescence isn't settled, since its levels aren't, so these numbers are only for information. The atoms then move, by 1.3 amu^½ Å in mass-weighted distance, and give 1.30 eV to phonons, so the emission peaks at 4.21 eV. Of that relaxation, 0.44 eV is the correction for the cell's size, mostly for the ions' polarisation beyond it. The motion and its forces are only those within the cell. By the forces that set off that motion, the phonons' mean energy is 106 meV, and so the Huang–Rhys factor is 12. That makes the band 0.87 eV wide at half its height in the cold, and 0.89 eV at 300 K. The two states' parabolas cross 3.4 eV up, which is the classical barrier to capture without light. Any error in HSE06's gap passes into these energies.", "At a charge of +4, +2 and −4 at least one starting structure didn't settle, or moved atoms too far out for this cell, and is left out. Where Cr has a partly filled d or f shell, its levels are less sure, since its starting structures and spins come from semilocal functionals, and a hybrid too can misplace such a shell. That near the conduction-band bottom, and at so high a charge, (−1/−2) may not lie in the gap at all, given the error of the correction for the cell's size."], "on DD-RSH-CAM": ["The defect's levels aren't settled, since at a charge of +4 a run didn't finish or didn't settle. The study goes on without counting those runs of the defect, so none of the numbers below is settled.", "Our DFT code then relaxed the perfect cell and eleven of the defect's structures in DD-RSH-CAM, on the same lattice. The perfect cell's atoms hardly moved. The valence-band top and the gap of 11.66 eV are DD-RSH-CAM's by our DFT code for the crystal's own cell, whose atoms were relaxed likewise, but on a k-mesh and with its symmetry kept. That narrowed the gap by 0.01 eV. DD-RSH-CAM's share of exact exchange falls from 100% at short range to 34% at long range, which is the inverse of the crystal's electronic permittivity, and is half way between at 0.3 Å.", "At each structure's end our DFT code searched for a lower electronic state, with the net spin free. The atoms were held in that search, so it can miss a state that is lower only once they have moved. For the states that count it found none more than 0.03 eV lower.", "As the Fermi level rises through the gap, the defect's charge goes from +4 to +2, then +1, then 0, then −1, then −2, then −4. (+4/+2) lies 0.06 eV above the valence-band top and 11.61 eV below the conduction-band bottom. It takes more than one electron at once (negative U), and there the charge −3 lies 0.24 eV higher.", "That puts (+2/+1) 7.10 eV, (+1/0) 5.08 eV, (0/−1) 2.94 eV and (−1/−2) 0.26 eV below HSE06's conduction-band bottom.", "At a charge of +4, with two unpaired electrons and 87% of the atoms' spin on one Cr and one O, it has 4 O at 1.64 to 1.69 Å, where Be had 4 O at 1.64 Å. At a charge of +2, with two unpaired electrons and 94% of the atoms' spin on one Cr, it has 4 O at 1.74 to 1.81 Å, where Be had 4 O at 1.64 Å. At a charge of +1, with three unpaired electrons and 90% of the atoms' spin on one Cr, it has 5 O at 1.83 to 2.20 Å, where Be had 4 O at 1.64 Å, and lies 0.3 Å off the site. At a charge of 0, with four unpaired electrons and 88% of the atoms' spin on one Cr, it has 4 O at 1.95 Å, where Be had 4 O at 1.64 Å. At a charge of −1, with five unpaired electrons and 84% of the atoms' spin on one Cr, it has 4 O at 2.02 Å, where Be had 4 O at 1.64 Å.", "The defect's own relaxation in DD-RSH-CAM gained 1.33 eV at +4, 0.18 eV at +3, 0.04 eV at +2, 0.03 eV at +1, 0.02 eV at 0, 0.02 eV at −1, 0.05 eV at −2, 0.05 eV at −3 and 0.17 eV at −4.", "At a charge of +1 the defect can capture an electron from the conduction-band bottom, which frees 6.41 eV. Its luminescence isn't settled, since its levels aren't, so these numbers are only for information. The atoms then move, by 1.5 amu^½ Å in mass-weighted distance, and give 1.46 eV to phonons, so the emission peaks at 4.96 eV. Of that relaxation, 0.45 eV is the correction for the cell's size, mostly for the ions' polarisation beyond it. The motion and its forces are only those within the cell. By the forces that set off that motion, the phonons' mean energy is 108 meV, and so the Huang–Rhys factor is 14. That makes the band 0.93 eV wide at half its height in the cold, and 0.95 eV at 300 K. The two states' parabolas cross 4.2 eV up, which is the classical barrier to capture without light. Any error in DD-RSH-CAM's gap passes into these energies.", "At a charge of +4, +2 and −4 at least one starting structure didn't settle, or moved atoms too far out for this cell, and is left out. Where Cr has a partly filled d or f shell, its levels are less sure, since its starting structures and spins come from semilocal functionals, and a hybrid too can misplace such a shell. That near the valence-band top, and at so high a charge, (+4/+2) may not lie in the gap at all, given the error of the correction for the cell's size."]}, "run_times": ["HSE06 single point, with a search for lower states, in our DFT code, 2 runs (104 atoms): 123 to 466 s each on 8 vCPUs (AMD EPYC, Intel Xeon).", "HSE06 relaxation, with a search for lower states, in our DFT code, 13 runs (104 atoms): 61 to 1,863 s each on 8 vCPUs (AMD EPYC, Intel Xeon).", "HSE06 band edges of the host in our DFT code, 2 runs (4 atoms): 5 to 6 s each on 16 vCPUs (AMD EPYC).", "HSE06 relaxation of the host's own cell in our DFT code (4 atoms): 7 s on 8 vCPUs (AMD EPYC).", "DD-RSH-CAM single point, with a search for lower states, in our DFT code, 2 runs (104 atoms): 230 to 1,027 s each on 8 vCPUs (AMD EPYC, Intel Xeon).", "DD-RSH-CAM relaxation, with a search for lower states, in our DFT code, 13 runs (104 atoms): 119 to 5,737 s each on 8 vCPUs (AMD EPYC, Intel Xeon).", "DD-RSH-CAM band edges of the host in our DFT code (4 atoms): 6 s on 16 vCPUs (AMD EPYC).", "DD-RSH-CAM relaxation of the host's own cell in our DFT code (4 atoms): 14 s on 8 vCPUs (AMD EPYC).", "DD-RSH-CAM band edges of the host in our DFT code (4 atoms): 28 s on 8 vCPUs (Intel Xeon)."]}